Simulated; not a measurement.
{"formula": "Ba3PbHf2O9", "space_group": "P-3m1", "property": "spin–orbit splittings at the band edges", "method": {"name": "r²SCAN with spin–orbit coupling", "program": "dft", "known_error": "In our tests on 11 semiconductors with no atom heavier than tellurium, r²SCAN's split-off energies were typically 5% under the measured ones (in Carrier and Wei, arXiv:cond-mat/0403409), while its gaps are usually too narrow, and its spin splittings have had only one test against measurement (Sakano et al., arXiv:1205.3005)."}, "notes": ["The bands, and so the gap, were made self-consistent with spin–orbit coupling, with no atom moved.", "The crystal has an inversion, which with time reversal keeps every level twofold, so no band's spins are split.", "The remaining notes are on the crystal's structure and ground state.", "The gap in r²SCAN is typically 20 to 30% too narrow, by our tests."], "structure": {"cell": {"a": 5.953, "c": 7.295}, "sites": [["Ba", "1a", 0, 0, 0], ["Ba", "2d", "1/3", "2/3", 0.336], ["Pb", "1b", 0, 0, 0.5], ["Hf", "2d", "1/3", "2/3", 0.8379], ["O", "3e", 0.5, 0, 0], ["O", "6i", 0.1702, 0.8298, 0.6719]], "relaxed_in": "r²SCAN", "starting_structure": "a calculated one from the Alexandria database"}, "values": {"r²SCAN_gap_without_the_coupling_eV": 3.45, "r²SCAN_gap_with_the_coupling_eV": 3.47, "valence_top_at": "A", "conduction_bottom_at": "Γ", "valence_spin_splitting_meV": 0, "valence_spin_splitting_coefficient_α_eV_Å": 0, "conduction_spin_splitting_meV": 0, "conduction_spin_splitting_coefficient_α_eV_Å": 0}, "ground_state": {"method": "r²SCAN", "program": "dft", "energy_above_hull_meV_per_atom": 0, "magnetic_order": "none"}, "notes_on_the_results": {"notes": ["Without the coupling, neither edge is a threefold level that lies clear of the other bands, so no split-off energy is given."]}, "run_times": {"this_property": ["r²SCAN+SOC single point with band energies (15 atoms, 4×4×4 k-mesh, with a search for the band edges over many further k-points): 14 s on 16 vCPUs (AMD EPYC)."]}}